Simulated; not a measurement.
{"formula": "MgFeIrO6", "space_group": "P-31c", "property": "relaxed structure and formation energy", "method": {"name": "r²SCAN+U (U = 2.5 eV on Fe)", "program": "The DFT code, and the DFT code for spin–orbit coupling, in r²SCAN's locally collinear form", "known_error": "On oxides and halides with a U in our tests, it missed measured formation enthalpies by 0.03 eV per atom and volumes by 1% on average. Its competing phases and elements may have used any of our builds. Put on one zero, their energies agreed within 0.13 meV per atom in nine of ten, but about one magnetic run in fifty ended in another state."}, "notes": ["A learned potential took the relaxation's first steps, and DFT finished it. No distortion of lower symmetry was looked for, except any that an order of spins or orbitals brings, so the crystal may be unstable against one.", "The values with spin–orbit coupling rest on a further run, with no atom moved and the spins started along c. All the others leave it out.", "The hull is built from a list of measured and predicted phases of these elements, in the same method. Most of those were relaxed by a learned potential and then loosely by DFT, which in a few left the potential's cell as it was.", "The energies of the metals with a U, and of O₂, F₂ and Cl₂, each have a shift that is fitted to measured formation enthalpies.", "The states at the Fermi level are averaged over about 0.1 eV.", "The formation energy is relative to hcp Mg, Fe's fitted energy, fcc Ir and O₂'s fitted energy.", "Our list of phases has no other structure of this formula, so none was compared.", "The magnetic orders were compared without spin–orbit coupling, which is strong on Ir, and can change which is lowest.", "r²SCAN+U can choose the wrong magnetic order, or give one to a crystal that really has none."], "caution": "Some of these results are doubtful; see the notes after them.", "values": {"formation_energy_eV_per_atom": -1.422, "energy_above_hull_meV_per_atom": 122, "band_gap_eV": 0.0, "states_at_fermi_level_per_eV_per_atom": 0.28, "unenhanced_sommerfeld_coefficient_mJ_per_K2_per_mol_of_atoms": 0.66, "density_g_per_cm3": 6.58, "volume_Å3_per_atom": 10.34, "magnetic_order": "ferrimagnetic", "kind_of_order_is_decided_in_this_method": true, "net_moment_μB_per_formula_unit": 3.02, "formation_energy_with_spin_orbit_eV_per_atom": -1.431, "band_gap_with_spin_orbit_eV": 0.0, "states_at_fermi_level_with_spin_orbit_per_eV_per_atom": 0.33, "dimensions_of_bonding": 3, "is_polar": false, "nearest_neighbours_Å": {"Ir–O": 1.9, "Fe–O": 2.02, "Mg–O": 2.03}, "neighbours": {"Mg": "6 O at 2.03 Å [MgO₆ octahedron, angles 82 to 95°]", "Fe": "6 O at 2.02 Å [FeO₆ octahedron, angles 86 to 94°]", "Ir": "6 O at 1.90 Å [IrO₆ octahedron]", "O": "1 Ir at 1.90 Å, 1 Fe at 2.02 Å and 1 Mg at 2.03 Å"}, "shortest_distances_of_other_pairs_Å": {"Mg–Ir": 2.88, "Mg–Fe": 3.6, "Fe–Ir": 3.6}, "lowest_mixture_of_other_formulas": [{"formula": "MgIr2O6", "space_group": "P4_2/mnm", "share_of_atoms": 0.5, "formation_energy_eV_per_atom": -1.447, "structure_is_by_analogy": true}, {"formula": "MgFe2O4", "space_group": "P4_122", "share_of_atoms": 0.389, "formation_energy_eV_per_atom": -2.111, "structure_is_from": "the Materials Project"}, {"formula": "O2", "share_of_atoms": 0.111}], "energy_above_that_mixture_meV_per_atom": 122}, "structure": {"cell": {"a": 4.996, "c": 8.608}, "sites": [["Mg", "2c", "1/3", "2/3", 0.25], ["Fe", "2b", 0, 0, 0], ["Ir", "2d", "2/3", "1/3", 0.25], ["O", "12i", 0.0205, 0.3509, 0.6265]], "relaxed_in": "r²SCAN+U (U = 2.5 eV on Fe)", "before_relaxation": {"source": "a calculated one from the Alexandria database", "space_group": "P-31c", "cell": {"a": 5.063, "c": 8.711}, "sites": [["Mg", "2c", "1/3", "2/3", 0.25], ["Fe", "2b", 0, 0, 0], ["Ir", "2d", "2/3", "1/3", 0.25], ["O", "12i", 0.02, 0.35, 0.6264]]}}, "notes_on_the_results": {"notes": ["Through its 6 O, Mg shares edges with 3 Ir, and corners with 6 Fe. Through its 6 O, Fe shares corners with 6 Mg and 6 Ir. Through its 6 O, Ir shares edges with 3 Mg, and corners with 6 Fe.", "The relaxed crystal is itself among the listed phases, one from Alexandria.", "Occupations of the d shells' natural orbitals, out of 1 for each spin, with U = 2.5 eV on Fe: Fe, majority 0.99 × 3, 0.97 × 2 and minority 0.25 × 2, 0.13, 0.09 × 2.", "The electrons with a U may settle in several states, and this is the lowest that a search found in this cell.", "It has no gap, as the valence and conduction bands overlap, by at least 0.55 eV.", "With spin–orbit coupling it has no gap, as the valence and conduction bands, of both spins together, overlap by at least 0.43 eV. Without it there is none, as they overlap by at least 0.48 eV. The two overlaps come from different k-points, so a change in them needn't all be the coupling's.", "The crystal comes out as a metal with its U, which suits insulators: a U favours moments, and an order of charges or orbitals that would open a gap can be missed.", "That build's U acts on slightly different orbitals, and its runs started from the ground state's moments, but not from its filling of the orbitals. Of the runs with and without the coupling, the DFT code warned, as it usually does for a metal with a U, that a state with another order of spins, orbitals or charges may be lower and have a gap.", "With spin–orbit coupling, Ir's spin density can point many ways within each atom, and r²SCAN has no unique form for that. The run with it takes the locally collinear form, which follows the spin's direction at each point. The gap and Ir's spin can depend strongly on that choice, and on the code. The projected form, which is the DFT code's default and takes only the spin along one axis, tends to give narrower gaps, and the multicollinear form wider ones. None is known to be the most accurate. We haven't tested this form's energies or densities of states against another code."]}, "run_times": {"relaxation_and_ground_state": ["The learned potential PET-OMat, first guess at the structure, which DFT may not use (18 atoms): 10 s on 4 vCPUs (AMD EPYC).", "r²SCAN+U single point (18 atoms, 75 k-points, spin-polarised): 21 s on 4 vCPUs (AMD EPYC).", "r²SCAN+U single point (18 atoms, 196 k-points, spin-polarised, light settings): 22 s on 16 vCPUs (AMD EPYC).", "r²SCAN+U search for the lowest filling of the orbitals, 2 runs (18 atoms, 18 k-points, spin-polarised, light settings): 9 to 11 s each on 4 vCPUs (AMD EPYC).", "r²SCAN+U single point, 7 runs (18 atoms): from 9 s (48 k-points, spin-polarised, light settings) to 21 s (192 k-points, spin-polarised, light settings) on 4 vCPUs (AMD EPYC), summing to 92 s.", "r²SCAN+U single point, 16 runs (spin-polarised): from 8 s (18 atoms, 196 k-points, light settings) to 98 s (72 atoms, 112 k-points) on 16 vCPUs (AMD EPYC), summing to 7.3 min.", "r²SCAN+U relaxation, 3 runs (spin-polarised): from 19 s (18 atoms, 320 k-points, 6 steps) to 4.2 min (72 atoms, 64 k-points, 7 steps) on 16 vCPUs (AMD EPYC), summing to 5.5 min.", "r²SCAN+U single point with band energies, 5 runs (18 atoms, 600 k-points, spin-polarised): from 11 s (bands at 6 k-points) to 31 s (bands at 474 k-points) on 16 vCPUs (AMD EPYC), summing to 1.7 min.", "r²SCAN+U single point with band energies (18 atoms, 144 k-points, bands at 15 k-points, with the density of states on a finer mesh, spin-polarised): 5.0 min on 4 vCPUs (Intel Xeon).", "r²SCAN+U+SOC single point with band energies (18 atoms, 144 k-points, bands at 15 k-points, with a search for the band edges over many further k-points, with the density of states on a finer mesh): 31 min on 4 vCPUs (Intel Xeon).", "Together these used 6.5 vCPU-hours."]}}